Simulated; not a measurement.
{"material": "amorphous SiO₂/largely crystalline HfO₂ with an oxide layer of 50% Al and 50% Ta", "family": "dipole layers between amorphous silica and largely crystalline hafnia", "design": {"dopant": "Ta", "codopant": "Al", "share": 50}, "added_cations_1e14_per_cm2": {"Al": 3.63, "Ta": 3.63}, "method": "Learned potentials made this structure. NEP89 quenched the two films, and PET-MAD relaxed them, and then, with every mass set to 25 u, melted the middle of the stack at 5000 K, held it at 3200 K for 4.5 ps, cooled it to 1400 K in 9 ps and then to 100 K, and relaxed it. r²SCAN at 500 eV (PAW, Γ point, dipole correction) then relaxed it for up to 12 steps, towards 0.12 eV/Å. Atoms tagged 0 stayed where the potentials put them, and those tagged 2 moved as one body. The undoped stacks' and crystalline oxides' values were calculated beforehand in the DFT code, with the same PAW files. A threshold shift is the vacuum step of a blank, which is the same stack with a layer of HfO₂, less this stack's.", "check_against_measurements": "This method missed its check: for six elements, differences between mean shifts were 0.32 V off, where 0.25 was allowed and predicting no change gives 0.44. That supports a large change's direction, and not its size. The other quantities are unchecked. Measured with Al alone, in other stacks: +40 mV for each 10¹⁴/cm² (Suarez-Segovia et al., IEEE Electron Device Letters), and +0.12 V for 0.56 nm of its oxide (Zheng et al., IEEE Transactions on Electron Devices, 2022).", "limits": "There is no silicon channel, gate metal or fixed charge, and the layer was put at the interface by hand. The potentials have no explicit long-range electrostatics. PET-MAD's energies favour large dipoles more than r²SCAN's do, so it probably exaggerates differences between layers. The slab's free faces can set its gap. The melt's height is fixed by an assumed volume for each oxide, which the added thickness mostly repeats.", "note": "This is one small glass. Its step scatters from glass to glass by 0.6 to 1.2 V, depending on the layer, so only the mean of many is a prediction. A state's shares are as the DFT code divides it among the atoms, and another division would give other shares.", "zero_of_the_shifts": "The blank only adds HfO₂ to HfO₂, which should shift nothing, yet its vacuum step lies 0.26 ± 0.05 V from that of the stack with no layer, for an unknown cause. So the zero of these shifts is unsure by about that much, and those from the blank were mostly more negative than the measured ones.", "threshold_shift_of_all_cells_V": {"mean": 0.101, "standard_error": 0.066, "cells": 125, "mean_from_the_stack_with_no_layer": 0.368}, "r2SCAN": {"vacuum_step_hafnia_less_silica_eV": -1.511, "slab_gap_eV": 3.582, "highest_filled_state_shares": {"O": 0.95, "Si": 0.0, "Hf": 0.05, "Al": 0.0, "Ta": 0.0}, "lowest_empty_state_shares": {"O": 0.33, "Si": 0.01, "Hf": 0.06, "Al": 0.0, "Ta": 0.61}, "threshold_shift_V": 0.366, "largest_force_left_eV_per_angstrom": 0.094, "dopants": {"Al": {"effective_coordination_number": 4.67, "oxygen_bond_angstrom": 1.831, "share_of_its_oxygens_on_Si": 0.31, "share_of_its_oxygens_on_Hf": 0.62}, "Ta": {"effective_coordination_number": 4.76, "oxygen_bond_angstrom": 1.916, "share_of_its_oxygens_on_Si": 0.21, "share_of_its_oxygens_on_Hf": 0.68}}, "Si_O_Si_bridges": 41, "oxygens_on_one_Si": 14, "O_O_bonds": 0}, "structure_from_the_learned_potentials": {"cell_angstrom": [10.5, 10.5, 29.0], "elements": "O O O O O O O O O Si O O Si Si O Si Si Si O O O O O O O Si O O O O O Si O O O O O O O O O O Si Si Si O Si O O O Si O O O Si Si O O Si Si Si O Si O Si Si O O Si O Si Si O Hf O O Hf Hf Hf O O Hf Hf O O O O Hf O O O O Hf Hf Hf Hf Hf O O O O Hf Hf O O O Hf O Hf O O O Hf Hf O O Hf O O Hf O Hf O O O Hf Hf O O O O O O Hf O O O O O O O O O O O O O Al Ta Ta O O O O O O O Ta Al Al Ta O O O Al O O O", "tags": "011011101101010001010010001001110010000111001101111111010001000001001111211122121221111211221111112221122222122211212222221212211111221222121111111111111111111111111111", "positions_angstrom": [[2.528, 2.356, 7.788], [2.074, 7.788, 11.129], [1.35, 2.445, 10.147], [9.384, 2.866, 5.515], [0.252, 3.598, 14.161], [10.109, 3.004, 16.802], [8.839, 7.746, 14.672], [5.701, 1.542, 8.173], [3.814, 1.656, 9.849], [2.38, 8.446, 9.676], [9.777, 0.232, 5.785], [0.004, 6.535, 12.052], [1.121, 2.605, 8.562], [9.426, 3.129, 13.308], [4.651, 5.591, 5.246], [5.046, 5.304, 8.4], [5.757, 1.38, 6.561], [10.111, 9.636, 9.684], [10.267, 6.33, 7.601], [5.657, 3.412, 13.685], [6.161, 8.542, 7.903], [0.676, 4.146, 8.406], [8.23, 9.402, 12.43], [8.3, 8.687, 6.234], [2.06, 7.514, 8.386], [2.782, 2.344, 6.17], [2.267, 0.8, 11.852], [6.246, 7.569, 5.46], [6.214, 5.723, 7.368], [9.727, 0.326, 10.625], [1.247, 9.603, 9.546], [9.216, 5.721, 11.486], [2.756, 3.814, 5.482], [6.211, 10.37, 6.086], [5.866, 2.3, 11.127], [10.495, 1.789, 7.721], [9.468, 9.701, 8.24], [2.093, 6.323, 6.076], [4.251, 1.66, 5.947], [3.963, 8.899, 9.564], [9.824, 1.813, 12.568], [6.522, 8.559, 10.472], [6.706, 8.83, 6.406], [8.045, 3.649, 6.102], [3.078, 0.343, 13.151], [3.484, 3.142, 11.907], [3.29, 5.213, 6.064], [7.935, 6.721, 11.705], [2.49, 2.786, 16.202], [5.0, 6.582, 9.392], [2.692, 2.062, 10.931], [5.374, 3.938, 9.223], [4.461, 1.207, 13.269], [8.96, 4.388, 12.399], [1.117, 7.121, 7.115], [4.936, 2.57, 12.472], [1.428, 1.684, 5.521], [7.371, 4.934, 5.274], [9.78, 4.975, 8.367], [3.498, 8.662, 18.509], [6.162, 5.963, 5.763], [6.855, 2.518, 6.125], [9.676, 9.382, 6.669], [8.59, 4.231, 7.542], [10.389, 1.69, 6.089], [5.424, 8.168, 9.319], [3.717, 4.89, 7.594], [0.492, 8.458, 6.424], [7.95, 8.279, 11.224], [9.321, 5.281, 9.908], [5.247, 2.35, 9.547], [1.066, 7.717, 12.413], [3.527, 8.946, 23.754], [6.839, 4.142, 18.533], [2.35, 9.801, 18.009], [7.187, 5.384, 20.021], [1.778, 2.545, 23.324], [1.778, 7.794, 23.322], [8.918, 1.171, 19.695], [7.03, 6.505, 23.691], [8.75, 5.379, 17.996], [3.527, 5.13, 22.224], [5.278, 7.793, 23.323], [5.314, 3.072, 19.291], [0.919, 8.623, 15.977], [2.184, 2.188, 18.621], [6.372, 8.679, 14.024], [0.031, 10.38, 22.223], [7.688, 8.29, 19.468], [0.469, 0.49, 16.422], [0.026, 3.696, 23.748], [5.277, 9.26, 21.935], [2.73, 0.822, 16.6], [5.093, 1.012, 19.451], [3.481, 3.574, 18.114], [10.284, 3.891, 18.651], [8.934, 1.23, 16.066], [3.186, 8.031, 19.955], [0.029, 6.506, 23.69], [3.529, 1.256, 23.697], [1.778, 4.009, 21.932], [7.123, 8.987, 17.712], [2.104, 6.95, 15.659], [8.78, 9.264, 21.931], [1.78, 1.283, 21.742], [8.781, 6.535, 21.736], [8.778, 2.543, 23.317], [0.029, 8.947, 23.748], [0.202, 9.343, 17.907], [7.025, 3.694, 23.744], [5.275, 1.281, 21.736], [7.029, 1.254, 23.688], [8.848, 6.748, 19.605], [1.977, 6.461, 19.53], [5.278, 6.532, 21.739], [1.534, 4.72, 17.835], [5.276, 2.544, 23.318], [8.777, 4.012, 21.929], [8.784, 1.284, 21.735], [0.027, 5.129, 22.222], [1.78, 6.531, 21.739], [7.028, 10.378, 22.222], [7.675, 5.14, 15.324], [3.528, 3.697, 23.75], [2.082, 0.434, 14.459], [7.027, 5.129, 22.222], [3.528, 10.379, 22.228], [0.06, 5.345, 20.083], [6.932, 7.291, 16.782], [3.601, 9.311, 13.044], [3.296, 4.911, 19.727], [3.36, 0.394, 20.157], [1.781, 9.258, 21.93], [8.779, 7.796, 23.319], [6.988, 0.417, 19.922], [3.528, 6.504, 23.694], [0.028, 1.255, 23.694], [5.276, 4.011, 21.928], [2.878, 7.33, 17.667], [7.028, 8.945, 23.748], [5.468, 4.266, 16.829], [8.929, 0.124, 17.951], [7.555, 10.133, 15.918], [0.094, 2.422, 19.941], [4.082, 7.278, 15.278], [9.447, 0.005, 14.372], [0.233, 10.477, 19.883], [0.614, 9.879, 14.744], [8.716, 6.639, 16.109], [4.651, 8.829, 14.545], [1.815, 7.299, 13.754], [9.165, 8.095, 17.358], [0.074, 5.872, 15.928], [0.474, 9.246, 12.878], [9.315, 8.329, 10.314], [4.192, 10.145, 15.761], [4.348, 1.543, 17.62], [1.053, 4.06, 15.775], [1.618, 1.239, 19.966], [9.68, 0.094, 12.342], [6.621, 3.647, 15.357], [8.334, 2.943, 19.027], [7.282, 2.465, 16.69], [5.025, 9.314, 18.35], [8.003, 9.273, 14.303], [0.306, 7.715, 19.185], [8.296, 2.668, 14.466], [2.509, 5.068, 15.254]]}, "structure_after_r2SCAN": {"cell_angstrom": [10.5, 10.5, 29.0], "elements": "O O O O O O O O O Si O O Si Si O Si Si Si O O O O O O O Si O O O O O Si O O O O O O O O O O Si Si Si O Si O O O Si O O O Si Si O O Si Si Si O Si O Si Si O O Si O Si Si O Hf O O Hf Hf Hf O O Hf Hf O O O O Hf O O O O Hf Hf Hf Hf Hf O O O O Hf Hf O O O Hf O Hf O O O Hf Hf O O Hf O O Hf O Hf O O O Hf Hf O O O O O O Hf O O O O O O O O O O O O O Al Ta Ta O O O O O O O Ta Al Al Ta O O O Al O O O", "tags": "011011101101010001010010001001110010000111001101111111010001000001001111211122121221111211221111112221122222122211212222221212211111221222121111111111111111111111111111", "positions_angstrom": [[2.528, 2.356, 7.788], [2.117, 7.637, 11.039], [1.347, 2.39, 10.147], [9.384, 2.866, 5.515], [0.338, 3.441, 14.078], [10.282, 2.636, 16.656], [8.988, 7.459, 14.544], [5.701, 1.542, 8.173], [3.811, 1.639, 9.804], [2.411, 8.425, 9.662], [9.777, 0.232, 5.785], [0.049, 6.354, 11.996], [1.121, 2.605, 8.562], [9.529, 2.936, 13.234], [4.651, 5.591, 5.246], [5.046, 5.304, 8.4], [5.757, 1.38, 6.561], [10.116, 9.553, 9.672], [10.267, 6.33, 7.601], [5.714, 3.222, 13.618], [6.161, 8.542, 7.903], [0.676, 4.146, 8.406], [8.315, 9.234, 12.401], [8.3, 8.687, 6.234], [2.06, 7.514, 8.386], [2.782, 2.344, 6.17], [2.34, 0.622, 11.76], [6.246, 7.569, 5.46], [6.214, 5.723, 7.368], [9.689, 0.205, 10.634], [1.255, 9.564, 9.574], [9.232, 5.571, 11.474], [2.756, 3.814, 5.482], [6.211, 10.37, 6.086], [5.885, 2.224, 11.071], [10.495, 1.789, 7.721], [9.468, 9.701, 8.24], [2.093, 6.323, 6.076], [4.251, 1.66, 5.947], [3.986, 8.9, 9.562], [10.026, 1.616, 12.565], [6.565, 8.468, 10.463], [6.706, 8.83, 6.406], [8.045, 3.649, 6.102], [3.186, 0.109, 13.02], [3.482, 2.995, 11.931], [3.29, 5.213, 6.064], [7.972, 6.593, 11.694], [2.671, 2.454, 16.065], [4.99, 6.578, 9.391], [2.69, 1.958, 10.909], [5.364, 3.94, 9.234], [4.542, 1.01, 13.162], [9.016, 4.195, 12.338], [1.117, 7.121, 7.115], [4.955, 2.415, 12.418], [1.428, 1.684, 5.521], [7.371, 4.934, 5.274], [9.78, 4.975, 8.367], [3.654, 8.256, 18.351], [6.162, 5.963, 5.763], [6.855, 2.518, 6.125], [9.676, 9.382, 6.669], [8.59, 4.231, 7.542], [10.389, 1.69, 6.089], [5.438, 8.152, 9.316], [3.717, 4.89, 7.594], [0.492, 8.458, 6.424], [7.998, 8.143, 11.182], [9.294, 5.2, 9.893], [5.242, 2.345, 9.523], [1.138, 7.512, 12.324], [3.699, 8.454, 23.597], [7.014, 3.693, 18.37], [2.52, 9.398, 17.851], [7.372, 4.913, 19.882], [1.95, 2.054, 23.167], [1.95, 7.303, 23.164], [9.095, 0.753, 19.558], [7.202, 6.014, 23.533], [8.906, 4.978, 17.838], [3.699, 4.639, 22.066], [5.45, 7.302, 23.165], [5.496, 2.64, 19.154], [1.072, 8.302, 15.828], [2.364, 1.771, 18.468], [6.507, 8.373, 13.906], [0.204, 9.889, 22.066], [7.868, 7.845, 19.331], [0.636, 0.148, 16.326], [0.198, 3.204, 23.59], [5.449, 8.769, 21.777], [2.874, 0.478, 16.471], [5.258, 0.58, 19.298], [3.681, 3.166, 17.972], [10.449, 3.462, 18.525], [9.081, 0.932, 15.997], [3.35, 7.604, 19.792], [0.201, 6.015, 23.533], [3.701, 0.764, 23.539], [1.951, 3.518, 21.775], [7.284, 8.634, 17.617], [2.255, 6.644, 15.489], [8.952, 8.773, 21.773], [1.952, 0.792, 21.585], [8.953, 6.044, 21.579], [8.95, 2.052, 23.16], [0.201, 8.456, 23.591], [0.373, 8.952, 17.776], [7.197, 3.202, 23.586], [5.447, 0.79, 21.579], [7.201, 0.763, 23.53], [8.999, 6.289, 19.474], [2.137, 6.038, 19.362], [5.45, 6.041, 21.581], [1.681, 4.336, 17.703], [5.448, 2.053, 23.16], [8.949, 3.521, 21.772], [8.956, 0.793, 21.577], [0.2, 4.638, 22.065], [1.953, 6.04, 21.581], [7.2, 9.886, 22.064], [7.788, 4.872, 15.169], [3.7, 3.205, 23.592], [2.21, 0.148, 14.345], [7.199, 4.638, 22.064], [3.7, 9.887, 22.07], [0.222, 4.903, 19.94], [7.095, 6.959, 16.655], [3.74, 9.097, 12.855], [3.454, 4.478, 19.591], [3.528, -0.045, 19.996], [1.953, 8.767, 21.773], [8.951, 7.305, 23.161], [7.158, -0.03, 19.712], [3.7, 6.013, 23.536], [0.2, 0.763, 23.536], [5.448, 3.519, 21.77], [3.039, 6.928, 17.502], [7.201, 8.454, 23.59], [5.599, 3.917, 16.735], [9.114, -0.242, 17.807], [7.666, 9.824, 15.834], [0.286, 1.976, 19.789], [4.211, 6.978, 15.082], [9.573, -0.249, 14.314], [0.415, 10.036, 19.733], [0.745, 9.605, 14.655], [8.871, 6.333, 15.971], [4.77, 8.532, 14.354], [1.948, 7.036, 13.606], [9.326, 7.77, 17.2], [0.241, 5.572, 15.842], [0.566, 9.026, 12.808], [9.348, 8.201, 10.25], [4.335, 9.813, 15.599], [4.524, 1.153, 17.472], [1.231, 3.767, 15.675], [1.806, 0.8, 19.809], [9.766, -0.088, 12.335], [6.756, 3.373, 15.226], [8.528, 2.524, 18.915], [7.459, 2.21, 16.606], [5.177, 8.915, 18.2], [8.117, 8.986, 14.24], [0.464, 7.273, 19.009], [8.381, 2.408, 14.345], [2.676, 4.753, 15.109]]}, "run_times": ["melt and quench of 2 cells with the learned potential PET-MAD, 64 runs (168 atoms): 2,241 to 5,120 s each on 4 vCPUs (AMD EPYC, Intel Xeon).", "r²SCAN relaxation, 128 runs (168 atoms): 85 to 1,260 s each on 16 vCPUs (AMD EPYC, Intel Xeon).", "HSE06 single point, 3 runs (168 atoms): 426 to 1,190 s each on 16 vCPUs (AMD EPYC, Intel Xeon)."]}